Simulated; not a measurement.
{"formula": "Nd2Ti2O5S2", "space_group": "I4/mmm", "property": "point defect", "of": {"defect": "O vacancy", "site": ["O", "8g", 0, 0.5, 0.0958]}, "method": {"name": "r²SCAN supercell at one k-point, searched from several starting structures in PBEsol, corrected for its size, and set against HSE06's band edges", "program": "VASP 6.6.1, with our DFT code for the band edges and the permittivity, and pydefect 0.10.1 for the correction", "known_error": "Seven anion vacancies' levels were 0.6 eV from measured ones on average; formation energies were 0.5 eV off for Schottky and Frenkel pairs, nearly all in halides, and a like calculation of neutral oxygen vacancies was 0.8 eV off."}, "notes": ["Aligned by the mean electrostatic potential, HSE06's valence-band top lies 0.37 eV below r²SCAN's, and its conduction-band bottom 0.45 eV above r²SCAN's, whose gap is 1.20 eV with the supercell's settings. The 4f electrons of Nd are held in the core, so any band edge, level or trapping that they would bring is left out. Unless it is said below, a deep level stays put while those edges move, so its depth changes by that edge's shift.", "The remaining notes are on the crystal's structure and ground state.", "Nd is calculated as trivalent, with its 4f electrons held in the core, so their moment and levels are left out. Its PAW file is pslibrary's, regenerated with an added f projector that was set by agreement with VASP.", "The gap in r²SCAN is typically 20 to 30% too narrow, by our tests."], "caution": "Some of these results are doubtful; see the notes after them.", "values": {"host_band_gap_eV": 2.03, "stable_charges": [2, 0], "further_charges_may_be_stable": true, "transition_levels": [{"charges": "+2/0", "above_valence_band_eV": 1.67, "below_conduction_band_eV": 0.36}], "formation_energy_with_fermi_level_at_valence_band_top_eV": {"+2": -1.93, "0": 1.42}, "formation_energy_with_fermi_level_in_mid_gap_eV": 0.1, "growth_for_these_energies": {"favours_the_defect": "most", "chemical_potentials_from_elements_at_0_K_eV": {"O": -4.29}, "in_equilibrium_with": ["solid Nd₂S₃ from the Materials Project", "solid TiS from the Materials Project", "solid Nd₃Ti₃O₈S₂ (structure by analogy)"]}, "opposite_growth": {"chemical_potentials_from_elements_at_0_K_eV": {"O": -2.38}, "in_equilibrium_with": ["elemental S", "solid Nd₂Ti₂O₇ from the Materials Project"], "adds_to_formation_energy_eV": 1.91}}, "structure": {"cell": {"a": 3.847, "c": 23.306}, "sites": [["Nd", "4e", 0, 0, 0.3349], ["Ti", "4e", 0, 0, 0.0769], ["O", "2a", 0, 0, 0], ["O", "8g", 0, 0.5, 0.0958], ["S", "4e", 0, 0, 0.2032]], "relaxed_in": "r²SCAN", "starting_structure": "a measured one from the Crystallography Open Database"}, "ground_state": {"method": "r²SCAN", "program": "our DFT code", "energy_above_hull_meV_per_atom": 0, "magnetic_order_without_4f_moments": "none"}, "notes_on_the_results": {"notes": ["Charges from +2 to 0 were calculated, in a supercell of 99 atoms whose images lie 11.5 Å apart. There, at one mean-value k-point, away from Γ, VASP relaxed seven defect structures with PBEsol, and then, with r²SCAN, the best at each charge that the defect held. A relaxation stops, often at its first step in the second functional, once it is predicted to gain under 4 meV more in the first or 8 meV in the second, and that gain is counted. One that runs out of steps may have up to 50 meV left. The size correction (after Kumagai and Oba) uses a static permittivity of 24 to 117 by axis. Of two sites it is on the one that is lowest at a charge of +2, by 0.09 eV in PBEsol. Its other charges were started only there, and on another site its levels may differ.", "The level (+2/0) takes more than one electron at once, but there the charge +1 lies 0.03 eV higher with its electron self-trapped (and its self-interaction taken out), so near that a negative U isn't shown.", "At a charge of +2, its 2 nearest Ti (at first 1.97 Å away) move about 0.2 Å outwards. At a charge of 0, its 2 nearest Ti (at first 1.97 Å away) move about 0.1 Å outwards.", "The following capture's numbers are only for information, and aren't settled, since one of its two states is never stable. At a charge of +1 the defect can capture a hole from the valence-band top, which frees 1.71 eV. The atoms then move, by 1.6 amu^½ Å in mass-weighted distance, and give 0.57 eV to phonons, so the emission peaks at 1.14 eV. Of that relaxation, 0.24 eV is the correction for the cell's size, mostly for the ions' polarisation beyond it. The motion and its forces are only those within the cell. By the forces that set off that motion, the phonons' mean energy is 70 meV, and so the Huang–Rhys factor is 8.1. That makes the band 0.47 eV wide at half its height in the cold, and 0.50 eV at 300 K. The two states' parabolas cross 0.57 eV up, which is the classical barrier to capture without light. Any error in HSE06's gap passes into these energies. This capture is at the level (+2/+1), 1.71 eV above the valence-band top and 0.32 eV below the conduction-band bottom. That isn't among the levels above, since the state at a charge of +1 misses being stable by 0.03 eV where it comes nearest. In that state the electron traps itself. 52% of its orbital is on one Ti, with 9% on another Ti nearby. The first Ti's 4 bonds to O, of 1.80 to 1.93 Å, lengthen by between 0.01 and 0.08 Å, and its bond to S, of 2.79 Å, lengthens by 0.08 Å.", "No run was made at a negative charge, since the search stops where PBEsol shows no level of the defect's own for more electrons, so such a state isn't ruled out.", "With the Fermi level at the valence-band top, the formation energy is −0.22 eV at a charge of +1. By these runs that charge is never stable.", "O₂ is taken as no richer than at 1000 K and 1 bar, and all else is at 0 K. With the Fermi level less than 0.96 eV above the valence-band top its energy is below zero, so it would form until it had pushed the Fermi level back."]}, "run_times": {"this_property": ["Our DFT code, r²SCAN single point (11 atoms, 49 k-points): 8 s on 4 vCPUs (Intel Xeon).", "Our DFT code, HSE06 single point with band energies (11 atoms, 147 k-points, bands at 2 k-points): 2.1 min on 16 vCPUs (Intel Xeon).", "Our DFT code, r²SCAN single point with band energies (11 atoms, 144 k-points, bands at 4 k-points): 9 s on 4 vCPUs (Intel Xeon).", "Our DFT code, r²SCAN DFPT Γ-point phonons, permittivity and Born charges with their ground state (11 atoms, 128 k-points, 512-point k-mesh for the field's response in a reduced basis, 1,536-point k-mesh for the sum of the electric susceptibility): 11 min on 16 vCPUs (AMD EPYC).", "pydefect, finite-size charge corrections, 8 runs: 2 to 8 s each on 4 vCPUs, summing to 30 s.", "Its runs, timed or not, include those on the perfect crystal, and any on an element, but not those behind its hull of competing phases."]}}